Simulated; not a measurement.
{"formula": "Ti5RhIr4", "space_group": "P4/mmm", "property": "plasma frequency and Fermi velocity", "method": {"name": "r²SCAN", "program": "The DFT code and BoltzTraP2 26.3.1", "known_error": "In our tests on 28 metals, its plasma frequencies missed the measured ones by 13% in the median and were mostly too high, most of all in the magnets Fe and FeSn, at 1.7 and 2.6 times the measured."}, "notes": ["BoltzTraP2 interpolated the bands from 900 irreducible k-points. The sums over the Fermi surface are at 300 K, without spin–orbit coupling. The plasma frequency is Drude's, unscreened. All electrons are taken to have one mean free path λ, which isn't calculated. Correlations that make electrons heavier are left out."], "values": {"plasma_frequency_eV": 5.37, "rms_fermi_velocity_1e5_m_per_s": 4.2, "resistivity_times_mean_free_path_1e-16_ohm_m2": 7.93, "lowest_plasma_frequency_eV": 4.83, "highest_plasma_frequency_eV": 6.3, "resistivity_times_mean_free_path_along_best_axis_1e-16_ohm_m2": 6.51, "resistivity_times_mean_free_path_along_worst_axis_1e-16_ohm_m2": 8.9}, "structure": {"cell": {"a": 2.928, "c": 17.303}, "sites": [["Ti", "1a", 0, 0, 0], ["Ti", "2g", 0, 0, 0.2007], ["Ti", "2g", 0, 0, 0.4008], ["Rh", "1d", 0.5, 0.5, 0.5], ["Ir", "2h", 0.5, 0.5, 0.1013], ["Ir", "2h", 0.5, 0.5, 0.3011]], "relaxed_in": "r²SCAN", "starting_structure": "a calculated one from the Alexandria database"}, "ground_state": {"method": "r²SCAN", "program": "dft", "energy_above_hull_meV_per_atom": 27, "magnetic_order": "none"}, "notes_on_the_results": {"notes": ["The plasma frequency is 4.83 eV in the ab plane and 6.30 along c, with a root mean square of 5.37. On their own k-mesh, these sums have 0.93 states per eV and atom at the Fermi level.", "The resistivity times λ is 8.90 × 10⁻¹⁶ Ω m² in the ab plane and 6.51 along c, with a harmonic mean of 7.93."]}, "run_times": {"this_property": ["r²SCAN single point with band energies (10 atoms, 507 k-points, bands at 63 k-points): 24 s on 4 vCPUs (AMD EPYC).", "r²SCAN single point with band energies, 6 runs (10 atoms, 507 k-points): from 12 s (bands at 156 k-points) to 20 s (bands at 900 k-points) on 16 vCPUs (AMD EPYC), summing to 96 s.", "BoltzTraP2, band interpolation and Boltzmann transport, 4 runs (10 atoms): from 7 s (14 bands, 63 irreducible k-points) to 12 s (16 bands, 900 irreducible k-points) on 4 vCPUs (AMD EPYC), summing to 36 s.", "Together these used 30 vCPU-minutes."]}}